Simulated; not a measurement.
{"formula": "Cu2Mg11O13", "space_group": "C2/m", "property": "band gap", "method": {"name": "HSE06, without phonons or spin–orbit coupling", "program": "dft", "known_error": "In our tests on nine magnetic oxides of copper, HSE06's gap was always wider than the measured one, by 1.4 eV on average."}, "notes": ["Whether the gap is direct is judged in the zone of the magnetic cell, which is 4 times as large as the crystal's primitive cell and folds its bands.", "Excitations within a partly filled d shell can absorb light far below this gap.", "The remaining notes are on the crystal's structure and ground state.", "r²SCAN can choose the wrong magnetic order, or give one to a crystal that really has none."], "caution": "The crystal's structure or ground state is in some doubt; see the notes after the results.", "values": {"band_gap_eV": 3.62, "gap_type": "indirect", "least_direct_gap_eV": 3.66, "sizes_of_the_largest_moments_within_atomic_spheres_μB": {"Cu": 0.73}}, "structure": {"cell": {"a": 38.923, "b": 4.165, "c": 3.002, "beta": 91.58}, "sites": [["Cu", "4i", 0.1537, 0, 0.1348], ["Mg", "2a", 0, 0, 0], ["Mg", "4i", 0.0764, 0, 0.0252], ["Mg", "4i", 0.231, 0, 0.2443], ["Mg", "4i", 0.3076, 0, 0.3008], ["Mg", "4i", 0.385, 0, 0.4298], ["Mg", "4i", 0.4617, 0, 0.4871], ["O", "2b", 0, 0.5, 0], ["O", "4i", 0.0382, 0, 0.5135], ["O", "4i", 0.1137, 0, 0.5236], ["O", "4i", 0.1937, 0, 0.7457], ["O", "4i", 0.2692, 0, 0.7585], ["O", "4i", 0.3463, 0, 0.8651], ["O", "4i", 0.4234, 0, 0.9716]], "relaxed_in": "r²SCAN", "starting_structure": "a calculated one from the Materials Project"}, "ground_state": {"method": "r²SCAN", "program": "dft", "energy_above_hull_meV_per_atom": 29, "band_gap_eV": 1.1, "magnetic_order": "antiferromagnetic"}, "notes_on_the_results": {"notes": ["The remaining notes are on the crystal's structure and ground state.", "The crystal's relaxation began in space group Immm with 26 atoms in the primitive cell, and didn't keep that symmetry.", "Against the structure on which the magnetic orders were first compared, the lowest one's relaxation strains the crystal by up to 3.4% and shifts atoms by up to 0.27 Å."]}, "run_times": {"this_property": ["HSE06 single point with band energies (104 atoms, 6 k-points, bands at 3 k-points, spin-polarised): 2.8 min on 32 vCPUs (AMD EPYC)."]}}